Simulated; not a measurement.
{"property": "hyperfine couplings of a paramagnetic defect, as ESR and ENDOR would see them", "host": "zinc-blende GaP", "formula": "GaP", "defect": "Cd on a site of Ga next to an interstitial H", "symbol": "Cd_Ga–H_i", "charge": -1, "spin_S": "1/2", "method": "Every coupling is calculated by DFT, and not measured, in the plane-wave PAW program VASP 6.6.1 (a patched build), with the tensors as in Szász, Hornos, Marsman and Gali (Phys. Rev. B 88, 075202). Each is under its method's name: the screened hybrid HSE06; DD-PBE0, an unscreened hybrid with a share of 1/ε∞ = 0.107 of exact exchange (with ε∞ from r²SCAN in our DFT code); the meta-GGA r²SCAN; or the GGA PBEsol. With less exact exchange a trapped carrier tends to spread further. The cell has 216 sites, on r²SCAN's lattice from our DFT code, with one mean-value k-point, a cutoff of 400 eV and the PAW files Cd_GW, Ga_GW, H and P_GW. The starting structure and the spin came from an earlier search over sites, shapes and spins, in r²SCAN and HSE06 in our DFT code. HSE06 relaxed it at that spin, aiming at forces under 0.05 eV/Å. Each method was then made self-consistent at that one structure and spin, from HSE06's orbitals. To show the one k-point's error, which is probably smaller in the hybrids, PBEsol was also run on a 2×2×2 Monkhorst–Pack mesh. It leaves out the frozen core's polarisation at Cd, Ga and P. No quadrupole coupling is given for Ga, as the field gradient there depends too much on the PAW file or on spin–orbit coupling. The calculation is scalar-relativistic, with no spin–orbit coupling, and so has no g shift and no orbital term. It has no vibrations either. Nuclear spins, moments and abundances are from EasySpin's table, after Stone (IAEA INDC(NDS)-0658 and 0650).", "lab_check": "For nuclei other than transition-metal guests' own, the method passed its check against 73 measured couplings of 45 centres: HSE06's median error in a coupling's size was 7%, with 65 within 30%. DD-PBE0's was 7%, r²SCAN's 10% and PBEsol's 19%. HSE06's median error in 16 measured quadrupole couplings' sizes was 8%, and 58 of 71 centres had the point group of their source's model. Signs weren't checked, and many of the measured values were read from abstracts or from others' tables. Another 8 measured centres have no finished calculation.", "known_error": "In tests in HSE06 on a few centres, the largest coupling of the atom with the most spin changed by up to 7% in a cell twice as large (5 centres, in SiC, AlN, Si₃N₄ and HfO₂), by up to 3% with a higher cutoff and finer grids (9 centres), and by under 1% when relaxed further (10). In the first two of those tests, weaker couplings changed by up to 11% and 6%. All of those were at the Γ point. For five more centres in smaller cells of InGaZnO₄, In₂O₃ and ZnO, three of them at a mean-value point, the higher cutoff and finer grids changed none by over 4%. In narrower gaps the spin reaches further, and the errors are larger: for Se⁺ in Si, in PBEsol, 512 sites on a mesh changed the nearest Si's coupling by about 20%, and a weaker one by over a factor of two. Each PAW file was tested on a few small radicals or free ions, against all-electron X2C in PySCF in the same functional, with the coupling's operator by our own code. Each isotope below has VASP's error in a for the worst test with s-like spin, and for the worst with pure p or d spin, whose a comes from polarisation alone, where there was such a test. Those errors are percentages of the all-electron HSE06 value, and a positive one lies on the side away from zero. With p or d spin, much of r²SCAN's and PBEsol's difference from HSE06 in a is this error in the core's treatment, so b and the atoms' spins compare the functionals more fairly. The field gradients weren't tested in that way. Quadrupole couplings of B, Zn, Ga, Ge and In may be somewhat off. Searching 61 defects again, with three times the random moves, found a lower state at 7 of their 183 stable charges (4%).", "definitions": "Couplings are for H = S·A·I, with the state's whole spin S, and include the sign of the isotope's magnetic moment. The isotropic part a is the contact term. The axial part b is half of the dipolar principal value of largest size, so an axial tensor has a + 2b along its axis and a − b across it. At g = 2, 28.0 MHz splits a line by 1 mT. Vzz is the electric field gradient's principal value of largest size, and η is |Vxx − Vyy|/|Vzz|. In the methods other than HSE06, b and Vzz are from the principal values whose axes lie nearest to HSE06's. An atom's spin is the net spin, in electrons, of all the space that is nearer to it than to any other atom, so a vacancy's is shared among its neighbours. The parts by angular momentum are those within its PAW sphere, which misses much of a diffuse orbital and can take in some of a neighbour's. Places are in Å from the defect's middle. They and the axes are in the Cartesian frame of the primitive cell below. A small v is a vacancy.", "notes": ["In the search this charge was never the lowest, at any Fermi level in the gap, so it would be seen only out of equilibrium, as after light or irradiation."], "structure_in_HSE06": {"in_words": "One H lies between the sites, with 1 P at 1.51 Å. One Cd lies on a 4-fold site of Ga, with 4 P at 2.50 to 2.68 Å. Those two atoms are 4.18 Å apart.", "atoms_as_element_x_y_z_spin": ["H 1.20 1.22 1.20 0.18", "Cd -1.20 -1.22 -1.20 0.17", "P 0.34 0.33 0.34 0.12", "P -2.68 -2.69 0.19 0.02", "P 0.19 -2.69 -2.68 0.02", "P -2.67 0.17 -2.67 0.02", "P 0.09 2.84 2.85 0.02", "P 2.85 2.84 0.09 0.02", "Ga -1.34 1.50 1.52 0.05", "Ga 1.52 1.50 -1.34 0.05", "Ga 1.51 -1.34 1.51 0.05", "P 2.86 0.08 2.86 0.02", "Ga 1.46 4.17 1.46 0.01", "Ga 1.46 1.45 4.18 0.01", "Ga 4.18 1.45 1.46 0.01"]}, "spin_on_all_atoms_by_element": {"HSE06": {"Cd": 0.17, "Ga": 0.28, "H": 0.18, "P": 0.38}, "DD-PBE0": {"Cd": 0.16, "Ga": 0.28, "H": 0.17, "P": 0.4}, "r²SCAN": {"Cd": 0.16, "Ga": 0.27, "H": 0.17, "P": 0.4}, "PBEsol": {"Cd": 0.14, "Ga": 0.29, "H": 0.15, "P": 0.42}, "PBEsol on the mesh": {"Cd": 0.14, "Ga": 0.3, "H": 0.14, "P": 0.41}}, "isotopes": {"¹¹¹Cd": {"I": "1/2", "γ/2π_MHz/T": -9.069, "natural_abundance_percent": 12.8, "tests_on_radicals": {"with s-like spin": {"all_electron_a_in_HSE06_MHz": -3658, "VASP's_error_percent": {"HSE06": -2, "r²SCAN": -4, "PBEsol": 2}}, "VASP's_error_in_b_in_HSE06_percent": 3}}, "¹H": {"I": "1/2", "γ/2π_MHz/T": 42.577, "natural_abundance_percent": 99.9885, "tests_on_radicals": {"with s-like spin": {"all_electron_a_in_HSE06_MHz": 1440, "VASP's_error_percent": {"HSE06": 0, "r²SCAN": 1, "PBEsol": 0}}}}, "⁶⁹Ga": {"I": "3/2", "γ/2π_MHz/T": 10.248, "Q_barn": 0.171, "natural_abundance_percent": 60.108, "tests_on_radicals": {"with s-like spin": {"all_electron_a_in_HSE06_MHz": 1783, "VASP's_error_percent": {"HSE06": 1, "r²SCAN": -4, "PBEsol": 1}}, "with pure p spin": {"all_electron_a_in_HSE06_MHz": -310, "VASP's_error_percent": {"HSE06": 6, "r²SCAN": 39, "PBEsol": 2}}, "VASP's_error_in_b_in_HSE06_percent": 3}}, "³¹P": {"I": "1/2", "γ/2π_MHz/T": 17.251, "natural_abundance_percent": 100.0, "tests_on_radicals": {"with s-like spin": {"all_electron_a_in_HSE06_MHz": 1159, "VASP's_error_percent": {"HSE06": 2, "r²SCAN": -4, "PBEsol": 3}}, "with pure p spin": {"all_electron_a_in_HSE06_MHz": 131, "VASP's_error_percent": {"HSE06": 14, "r²SCAN": -21, "PBEsol": 31}}, "VASP's_error_in_b_in_HSE06_percent": -1}}}, "about_the_shells": "No symmetry was imposed on the runs. The approximate point group has those of the crystal's operations that keep the nearby atoms within 0.07 Å (0.2 Å in a flexible network, if its bonds match), and the main spins and their couplings within 15%, in HSE06 or on a mesh if one was run. Spins and tensors are averaged over it, since the supercell and its k-point often have less symmetry than the defect. Where they split like nuclei by more than that, the group found is too low. A shell is the nuclei of one element that lie about as far from the defect's middle and whose principal values match within about 5% of the largest, by symmetry or by chance. Its values are their mean, and its place, neighbours and axis are those of one of them. Only the defect's own atoms, those with the most spin and the most strongly coupled are given, and none that lies nearly as close to the defect's image in the next cell. The values are for one frozen structure, whose spin can be gathered on fewer atoms than ESR finds. A real centre that hops or tunnels between like distortions shows their average, and one on another of the host's sites may differ.", "approximate_point_group": "C3v", "shells": [{"nucleus": "¹¹¹Cd", "count": 1, "role": "the defect's own", "place_Å": "-1.20 -1.22 -1.20", "from_the_nearest_atom_with_the_most_spin_Å": 4.18, "neighbours": "4 P at 2.50 to 2.68 Å", "spin_on_each_atom": {"HSE06": 0.168, "DD-PBE0": 0.158, "r²SCAN": 0.157, "PBEsol": 0.141, "PBEsol on the mesh": 0.139}, "spin_in_its_sphere_in_HSE06": {"s": 0.047, "p": 0.058}, "isotropic_a_MHz": {"HSE06": -1228, "DD-PBE0": -1172, "r²SCAN": -1161, "PBEsol": -1078, "PBEsol on the mesh": -1079}, "axial_b_MHz": {"HSE06": -56.6, "DD-PBE0": -54.1, "r²SCAN": -54.4, "PBEsol": -48.6, "PBEsol on the mesh": -47.6}, "principal_values_in_HSE06_MHz": [-1341, -1171, -1171], "axis_of_b_in_HSE06": "0.58 0.58 0.58"}, {"nucleus": "¹H", "count": 1, "role": "the defect's own and the one with the most spin in HSE06", "place_Å": "1.20 1.22 1.20", "neighbours": "1 P at 1.51 Å", "spin_on_each_atom": {"HSE06": 0.18, "DD-PBE0": 0.167, "r²SCAN": 0.172, "PBEsol": 0.147, "PBEsol on the mesh": 0.145}, "spin_in_its_sphere_in_HSE06": {"s": 0.08}, "isotropic_a_MHz": {"HSE06": 316, "DD-PBE0": 289, "r²SCAN": 321, "PBEsol": 237, "PBEsol on the mesh": 237}, "axial_b_MHz": {"HSE06": 0.9, "DD-PBE0": 1.07, "r²SCAN": 1.1, "PBEsol": 1.26, "PBEsol on the mesh": 1.3}, "principal_values_in_HSE06_MHz": [318, 315, 315]}, {"nucleus": "⁶⁹Ga", "count": 3, "place_Å": "1.52 1.50 -1.34", "from_the_nearest_atom_with_the_most_spin_Å": 2.57, "neighbours": "4 P at 2.35 to 2.37 Å and 1 H at 2.57 Å", "spin_on_each_atom": {"HSE06": 0.05, "DD-PBE0": 0.047, "r²SCAN": 0.048, "PBEsol": 0.041, "PBEsol on the mesh": 0.043}, "spin_in_its_sphere_in_HSE06": {"s": 0.03, "p": 0.023, "d": 0.001}, "isotropic_a_MHz": {"HSE06": 482, "DD-PBE0": 465, "r²SCAN": 465, "PBEsol": 412, "PBEsol on the mesh": 419}, "axial_b_MHz": {"HSE06": 10.1, "DD-PBE0": 8.9, "r²SCAN": 9.81, "PBEsol": 7.03, "PBEsol on the mesh": 7.42}, "principal_values_in_HSE06_MHz": [503, 474, 471], "axis_of_b_in_HSE06": "-0.37 -0.37 0.85"}, {"nucleus": "³¹P", "count": 1, "place_Å": "0.34 0.33 0.34", "from_the_nearest_atom_with_the_most_spin_Å": 1.51, "neighbours": "1 H at 1.51 Å, 3 Ga at 2.35 to 2.36 Å and 1 Cd at 2.68 Å", "spin_on_each_atom": {"HSE06": 0.123, "DD-PBE0": 0.121, "r²SCAN": 0.117, "PBEsol": 0.111, "PBEsol on the mesh": 0.109}, "spin_in_its_sphere_in_HSE06": {"s": -0.004, "p": 0.002, "d": 0.04}, "isotropic_a_MHz": {"HSE06": -78.2, "DD-PBE0": -49.6, "r²SCAN": -64.2, "PBEsol": -11.3, "PBEsol on the mesh": -18.5}, "axial_b_MHz": {"HSE06": 10.8, "DD-PBE0": 11.4, "r²SCAN": 10.7, "PBEsol": 10.9, "PBEsol on the mesh": 10.9}, "principal_values_in_HSE06_MHz": [-88.9, -88.9, -56.6], "axis_of_b_in_HSE06": "0.58 0.58 0.58"}, {"nucleus": "³¹P", "count": 3, "place_Å": "0.19 -2.69 -2.68", "from_the_nearest_atom_with_the_most_spin_Å": 5.6, "neighbours": "3 Ga at 2.32 to 2.33 Å and 1 Cd at 2.50 Å", "spin_on_each_atom": {"HSE06": 0.02, "DD-PBE0": 0.021, "r²SCAN": 0.021, "PBEsol": 0.021, "PBEsol on the mesh": 0.021}, "spin_in_its_sphere_in_HSE06": {"s": 0.002, "p": 0.006, "d": 0.001}, "isotropic_a_MHz": {"HSE06": 48.9, "DD-PBE0": 46.9, "r²SCAN": 48.2, "PBEsol": 41.7, "PBEsol on the mesh": 43.5}, "axial_b_MHz": {"HSE06": 4.1, "DD-PBE0": 4.51, "r²SCAN": 4.4, "PBEsol": 4.57, "PBEsol on the mesh": 4.4}, "principal_values_in_HSE06_MHz": [57.1, 45.2, 44.4], "axis_of_b_in_HSE06": "-0.46 0.63 0.63"}, {"nucleus": "⁶⁹Ga", "count": 3, "place_Å": "-3.98 -4.00 -1.23", "from_the_nearest_atom_with_the_most_spin_Å": 7.75, "neighbours": "4 P at 2.33 to 2.37 Å", "spin_on_each_atom": {"HSE06": 0.009, "DD-PBE0": 0.009, "r²SCAN": 0.009, "PBEsol": 0.009, "PBEsol on the mesh": 0.009}, "spin_in_its_sphere_in_HSE06": {"s": 0.003, "p": 0.003, "d": 0.002}, "isotropic_a_MHz": {"HSE06": 45.2, "DD-PBE0": 46.7, "r²SCAN": 45.3, "PBEsol": 45.1, "PBEsol on the mesh": 45.1}, "axial_b_MHz": {"HSE06": 1.69, "DD-PBE0": 1.63, "r²SCAN": 1.76, "PBEsol": 1.5, "PBEsol on the mesh": 1.48}, "principal_values_in_HSE06_MHz": [48.6, 44.0, 43.0], "axis_of_b_in_HSE06": "0.28 0.28 0.92"}, {"nucleus": "⁶⁹Ga", "count": 3, "place_Å": "-1.26 4.19 4.21", "from_the_nearest_atom_with_the_most_spin_Å": 4.89, "neighbours": "4 P at 2.34 to 2.36 Å", "spin_on_each_atom": {"HSE06": 0.005, "DD-PBE0": 0.005, "r²SCAN": 0.005, "PBEsol": 0.006, "PBEsol on the mesh": 0.006}, "spin_in_its_sphere_in_HSE06": {"s": 0.002, "p": 0.001, "d": 0.001}, "isotropic_a_MHz": {"HSE06": 32.9, "DD-PBE0": 36.9, "r²SCAN": 37.5, "PBEsol": 45.8, "PBEsol on the mesh": 42.9}, "axial_b_MHz": {"HSE06": 1.02, "DD-PBE0": 0.94, "r²SCAN": 1.07, "PBEsol": 0.78, "PBEsol on the mesh": 0.98}, "principal_values_in_HSE06_MHz": [35.0, 32.0, 31.8], "axis_of_b_in_HSE06": "-0.06 0.71 0.71"}, {"nucleus": "⁶⁹Ga", "count": 3, "place_Å": "1.46 4.17 1.46", "from_the_nearest_atom_with_the_most_spin_Å": 2.97, "neighbours": "4 P at 2.36 to 2.37 Å", "spin_on_each_atom": {"HSE06": 0.005, "DD-PBE0": 0.006, "r²SCAN": 0.005, "PBEsol": 0.007, "PBEsol on the mesh": 0.006}, "spin_in_its_sphere_in_HSE06": {"s": 0.002, "p": -0.001, "d": 0.003}, "isotropic_a_MHz": {"HSE06": 33.5, "DD-PBE0": 36.9, "r²SCAN": 35.8, "PBEsol": 39.3, "PBEsol on the mesh": 33.9}, "axial_b_MHz": {"HSE06": 0.26, "DD-PBE0": 0.19, "r²SCAN": 0.32, "PBEsol": 0.07, "PBEsol on the mesh": 0.07}, "principal_values_in_HSE06_MHz": [34.0, 33.5, 33.0]}], "agreement_between_methods": {"about": "Each is against HSE06. The overlap is 1 − Σ|s − s′|/Σ(|s| + |s′|) over all atoms, and is 1 where their spins are the same. The counts and the mean are over the shells above that have a principal value of 5 MHz or more in HSE06, and the mean is of the changes' sizes, in the principal value whose axis lies nearest to that of HSE06's largest.", "DD-PBE0": {"overlap_of_the_atoms'_spins": 0.96, "shells_with_the_same_sign_of_a": "8 of 8", "same_strongest_shell": true, "mean_change_in_the_largest_principal_value_percent": 9}, "r²SCAN": {"overlap_of_the_atoms'_spins": 0.96, "shells_with_the_same_sign_of_a": "8 of 8", "same_strongest_shell": true, "mean_change_in_the_largest_principal_value_percent": 6}, "PBEsol": {"overlap_of_the_atoms'_spins": 0.9, "shells_with_the_same_sign_of_a": "8 of 8", "same_strongest_shell": true, "mean_change_in_the_largest_principal_value_percent": 24}}, "host_crystal": {"space_group": "F-43m", "primitive_cell_Å": ["2.7260 -2.7260 0.0000", "-2.7260 0.0000 -2.7260", "2.7260 2.7260 0.0000"], "supercell_matrix": [[-3, -6, -3], [-3, 0, 3], [-3, 0, -3]], "nearest_image_Å": 16.4}, "run_times": ["a rough start in PBEsol or PBEsol+U, an HSE06 relaxation, and the couplings in HSE06 and then in the three other methods, and in PBEsol on a mesh, in VASP (217 atoms): 7,397 s on 32 vCPUs (Intel Xeon)."]}